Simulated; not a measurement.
{"material": "GaGeTe on PbI₂", "family": "stacked monolayers of unlike semiconductors", "design": {"first": "PbI2", "second": "GaGeTe"}, "what": "The band offsets of one monolayer on another. The barrier for an electron is the second sheet's conduction edge less the first's, and for a hole the first's valence edge less the second's. Where a sheet's two faces are of different elements, the one named last faces the other sheet. A polar sheet's free structure may be given either way up. No sheet's stability was tested. Structures are Cartesian, in Å.", "method": "The programs are VASP 6.6.1 (our patched build r9) and our DFT code, both without spin polarisation. Each free sheet is relaxed in r²SCAN+rVV10 in VASP, within its structure type, after a rough relaxation in PBEsol. Its band edges against the vacuum are from HSE06 in VASP, plus a shift by spin–orbit coupling. Its r²SCAN edges, which are given for comparison, are also VASP's, without the coupling. For PbI₂, the spin–orbit shift is the difference between HSE06's bands with and without the coupling, in our DFT code. That sheet's bands are then interpolated onto a finer k-mesh, with the help of r²SCAN's bands with the coupling, also from our DFT code. For GaGeTe, the spin–orbit shift is from r²SCAN in VASP. A slightly strained common cell gives the spacing, the binding and the dipole that joining makes, which is added to the offsets. The stack is relaxed in r²SCAN+rVV10 in VASP, with no dipole correction, and then in our DFT code, with a dipole correction, to forces of 0.03 eV/Å. Its binding and dipole are from single points in r²SCAN+rVV10 in our DFT code, with a dipole correction and without spin–orbit coupling. The common cell stands for a twisted or incommensurate stack, on which the spacing and binding depend. The sheets' mixing of states and screening of each other are left out, as are excitons, and an alloy is one ordered cell. The check against measurements used only VASP, with spin–orbit shifts from r²SCAN, so the steps in our DFT code are untested against measurement.", "check_against_measurements": {"summary": "No barrier for electrons was scored against a measurement in this family. Five between dichalcogenides of Mo, W or Pt were missed by 0.07 eV on average (Baranowski 2017, Li 2021, Catanzaro 2023, Zhao 2024, Zhang 2025). The one that was found for another sheet, from MoS₂ into BN, is converted from two measurements for holes that disagree (Xing 2020, Huberich 2026), and the calculation is 1.3 eV under their mean. The barrier for holes failed its check, mostly through doubtful measurements that it missed by up to 2.8 eV, as from WSe₂ into SnS₂ (Zribi 2019). It was 0.4 to 0.5 eV too small into BN from three dichalcogenides (Ulstrup 2019, Sushko 2020, Magorrian 2022), and 0.4 too large from MoSe₂ into PbI₂ (Xiao 2020). From WS₂ into GaS it is 0.97 eV, against 0.58 for stoichiometric GaS and 0.92 for a sulphur-poor film (Lu 2021). The least change below is a guess from those misses. No binding energy was checked.", "properties": {"barrier for electrons": {"bar": "unchecked", "least_change_taken_as_resolved": "0.6 eV"}}, "failed": {"barrier for holes": "an error in a change of 1.12 eV, against a bar of 0.35 and 1.07 for predicting no change, mostly through three doubtful measurements among nine"}}, "first": {"name": "PbI2", "formula": "PbI2", "structure_type": "octahedra, like CdI₂", "edges_against_the_facing_vacuum_eV": {"r2SCAN": {"valence": -6.648, "conduction": -3.652}, "HSE06": {"valence": -6.923, "conduction": -3.611}, "HSE06_with_spin_orbit_shift": {"valence": -6.747, "conduction": -4.297}}, "edges_in_this_cell's_zone": ["0.29 Å⁻¹ from Γ", "Γ"], "gap_eV": 2.45, "least_direct_gap_eV": 2.702, "vacuum_rise_from_far_to_facing_side_eV": 0.0, "before_relaxing": {"symbols": ["I", "Pb", "I"], "cell": [[4.4902, 0.0, 0.0], [-2.2451, 3.888627, 0.0], [0.0, 0.0, 17.543427]], "positions": [[0.0, 2.592418, 7.0], [0.0, 0.0, 8.771713], [2.2451, 1.296209, 10.543427]]}, "relaxed": {"symbols": ["I", "Pb", "I"], "cell": [[4.564774, 0.0, 0.0], [-2.282387, 3.95321, 0.0], [0.0, 0.0, 17.767776]], "positions": [[-0.0, 2.635473, 7.0], [-0.0, 0.0, 8.883888], [2.282387, 1.317737, 10.767776]]}}, "second": {"name": "GaGeTe", "formula": "GaGeTe", "structure_type": "a honeycomb of Ge between two of GaTe", "edges_against_the_facing_vacuum_eV": {"r2SCAN": {"valence": -5.167, "conduction": -3.912}, "HSE06": {"valence": -5.391, "conduction": -3.722}, "HSE06_with_spin_orbit_shift": {"valence": -5.299, "conduction": -3.714}}, "edges_in_this_cell's_zone": ["0.07 Å⁻¹ from Γ", "Γ"], "gap_eV": 1.585, "least_direct_gap_eV": 1.588, "vacuum_rise_from_far_to_facing_side_eV": 0.0, "before_relaxing": {"symbols": ["Ga", "Ge", "Te", "Ge", "Ga", "Te"], "cell": [[4.131088, 0.0, 0.0], [-2.065544, 3.577627, 0.0], [0.0, 0.0, 22.272338]], "positions": [[0.0, 0.0, 14.005395], [0.0, 0.0, 11.530852], [0.0, 2.385085, 15.272338], [2.065544, 1.192542, 10.741486], [2.065544, 1.192542, 8.266943], [0.0, 2.385085, 7.0]]}, "relaxed": {"symbols": ["Ga", "Ge", "Te", "Ge", "Ga", "Te"], "cell": [[4.049257, 0.0, 0.0], [-2.024629, 3.50676, 0.0], [0.0, 0.0, 22.171237]], "positions": [[0.0, 0.0, 13.910005], [0.0, 0.0, 11.484491], [0.0, 2.33784, 15.171237], [2.024629, 1.16892, 10.686745], [2.024629, 1.16892, 8.261232], [0.0, 2.33784, 7.0]]}}, "alignment": "type II, with electrons in PbI₂ and holes in GaGeTe, 0.98 eV apart", "barriers_from_first_into_second_eV": {"electron": 0.604, "hole": -1.469}, "stack": {"principal_strains": [[0.0029, 0.0029], [-0.0029, -0.0029]], "spacing_A": 3.792, "rigid_binding_meV_per_A2": 10.03, "rise_of_second_sheet_by_the_dipole_eV": 0.021, "before_relaxing": {"symbols": ["I", "Pb", "I", "I", "Pb", "I", "I", "Pb", "I", "I", "Pb", "I", "I", "Pb", "I", "I", "Pb", "I", "I", "Pb", "I", "Ga", "Ge", "Te", "Ge", "Ga", "Te", "Ga", "Ge", "Te", "Ge", "Ga", "Te", "Ga", "Ge", "Te", "Ge", "Ga", "Te", "Ga", "Ge", "Te", "Ge", "Ga", "Te", "Ga", "Ge", "Te", "Ge", "Ga", "Te", "Ga", "Ge", "Te", "Ge", "Ga", "Te", "Ga", "Ge", "Te", "Ge", "Ga", "Te", "Ga", "Ge", "Te", "Ge", "Ga", "Te", "Ga", "Ge", "Te", "Ge", "Ga", "Te"], "cell": [[12.112566, 0.0, 0.0], [-6.056283, 10.489789, 0.0], [0.0, 0.0, 29.566013]], "positions": [[5.1911, 0.999028, 7.0], [7.786649, 1.498541, 8.883888], [6.056282, 3.496596, 10.767776], [4.325916, 5.494651, 7.0], [6.921466, 5.994165, 8.883888], [5.191099, 7.99222, 10.767776], [0.865183, 2.497569, 7.0], [3.460733, 2.997083, 8.883888], [1.730366, 4.995138, 10.767776], [3.460733, 9.990275, 7.0], [0.0, 0.0, 8.883888], [10.382199, 1.998055, 10.767776], [0.0, 6.993193, 7.0], [2.59555, 7.492706, 8.883888], [0.865183, 9.490761, 10.767776], [8.651833, 3.99611, 7.0], [-0.865183, 4.495624, 8.883888], [-2.59555, 6.493679, 10.767776], [-4.325916, 8.491734, 7.0], [-1.730367, 8.991248, 8.883888], [2.595549, 0.499514, 10.767776], [-3.727522, 7.163193, 15.656008], [-3.727522, 7.163193, 18.081522], [-1.708761, 5.99766, 14.394776], [8.385043, 4.832128, 18.879268], [8.385043, 4.832128, 21.304781], [-1.708761, 5.99766, 22.566013], [0.31, 7.163193, 15.656008], [0.31, 7.163193, 18.081522], [2.328761, 5.99766, 14.394776], [0.309999, 4.832128, 18.879268], [0.309999, 4.832128, 21.304781], [2.328761, 5.99766, 22.566013], [4.347522, 7.163193, 15.656008], [4.347522, 7.163193, 18.081522], [6.366283, 5.99766, 14.394776], [4.347521, 4.832128, 18.879268], [4.347521, 4.832128, 21.304781], [6.366283, 5.99766, 22.566013], [-1.708761, 3.666596, 15.656008], [-1.708761, 3.666596, 18.081522], [0.31, 2.501064, 14.394776], [10.403805, 1.335532, 18.879268], [10.403805, 1.335532, 21.304781], [0.31, 2.501064, 22.566013], [2.328761, 3.666596, 15.656008], [2.328761, 3.666596, 18.081522], [4.347522, 2.501064, 14.394776], [2.328761, 1.335532, 18.879268], [2.328761, 1.335532, 21.304781], [4.347522, 2.501064, 22.566013], [6.366283, 3.666596, 15.656008], [6.366283, 3.666596, 18.081522], [8.385044, 2.501064, 14.394776], [6.366283, 1.335532, 18.879268], [6.366283, 1.335532, 21.304781], [8.385044, 2.501064, 22.566013], [0.31, 0.17, 15.656008], [0.31, 0.17, 18.081522], [-3.727523, 9.494257, 14.394776], [6.366282, 8.328724, 18.879268], [6.366282, 8.328724, 21.304781], [-3.727523, 9.494257, 22.566013], [4.347522, 0.17, 15.656008], [4.347522, 0.17, 18.081522], [0.309999, 9.494257, 14.394776], [-1.708762, 8.328724, 18.879268], [-1.708762, 8.328724, 21.304781], [0.309999, 9.494257, 22.566013], [8.385044, 0.17, 15.656008], [8.385044, 0.17, 18.081522], [4.347521, 9.494257, 14.394776], [2.32876, 8.328724, 18.879268], [2.32876, 8.328724, 21.304781], [4.347521, 9.494257, 22.566013]]}, "relaxed": {"symbols": ["I", "Pb", "I", "I", "Pb", "I", "I", "Pb", "I", "I", "Pb", "I", "I", "Pb", "I", "I", "Pb", "I", "I", "Pb", "I", "Ga", "Ge", "Te", "Ge", "Ga", "Te", "Ga", "Ge", "Te", "Ge", "Ga", "Te", "Ga", "Ge", "Te", "Ge", "Ga", "Te", "Ga", "Ge", "Te", "Ge", "Ga", "Te", "Ga", "Ge", "Te", "Ge", "Ga", "Te", "Ga", "Ge", "Te", "Ge", "Ga", "Te", "Ga", "Ge", "Te", "Ge", "Ga", "Te", "Ga", "Ge", "Te", "Ge", "Ga", "Te", "Ga", "Ge", "Te", "Ge", "Ga", "Te"], "cell": [[12.112566, 0.0, 0.0], [-6.056283, 10.489789, 0.0], [0.0, 0.0, 29.744293]], "positions": [[5.217356, 0.990486, 7.004833], [7.810202, 1.494253, 8.885681], [6.083743, 3.494285, 10.772973], [4.329512, 5.465874, 6.975176], [6.918889, 5.976444, 8.86095], [5.20079, 7.931335, 10.78158], [0.859934, 2.464535, 7.050995], [3.483395, 2.982983, 8.884937], [1.723452, 4.94944, 10.750972], [3.504911, 9.971712, 7.040186], [0.014026, -0.016986, 8.950771], [10.378135, 1.983673, 10.806294], [-0.000749, 6.96645, 7.023478], [2.618141, 7.454422, 8.869147], [0.910722, 9.464045, 10.714467], [8.667327, 3.978493, 6.994541], [-0.873918, 4.473054, 8.901094], [-2.632564, 6.509222, 10.736514], [-4.327857, 8.509525, 7.025142], [-1.721242, 8.990768, 8.874408], [2.641706, 0.520194, 10.785029], [-3.730529, 7.153356, 15.821657], [-3.731714, 7.163099, 18.245219], [-1.691086, 5.993532, 14.583092], [8.380088, 4.830128, 19.038623], [8.38002, 4.832053, 21.464098], [-1.716169, 6.002118, 22.728785], [0.313132, 7.167063, 15.853336], [0.308497, 7.168064, 18.268911], [2.33413, 6.025879, 14.574717], [0.304245, 4.831864, 19.05023], [0.304904, 4.830796, 21.474211], [2.32527, 6.003586, 22.729323], [4.363095, 7.185603, 15.814719], [4.352377, 7.176308, 18.24002], [6.367538, 6.002898, 14.532123], [4.343817, 4.841926, 19.035781], [4.343245, 4.840132, 21.461733], [6.363245, 6.003056, 22.726275], [-1.708138, 3.651396, 15.815031], [-1.711554, 3.662744, 18.241386], [0.316266, 2.508338, 14.531852], [10.401748, 1.338057, 19.0555], [10.403021, 1.338618, 21.480148], [0.303006, 2.507388, 22.750896], [2.324022, 3.677472, 15.811878], [2.323577, 3.674495, 18.238661], [4.331716, 2.502268, 14.538169], [2.316939, 1.347196, 19.053251], [2.317533, 1.345466, 21.478018], [4.34216, 2.511803, 22.731518], [6.354381, 3.671746, 15.800603], [6.358522, 3.672435, 18.228622], [8.374858, 2.506703, 14.538429], [6.357179, 1.344372, 19.041518], [6.358794, 1.344382, 21.466486], [8.378286, 2.504775, 22.734161], [0.304311, 0.180119, 15.808591], [0.305271, 0.178423, 18.237911], [-3.737143, 9.479791, 14.557207], [6.368027, 8.338913, 19.047722], [6.365687, 8.33994, 21.472799], [-3.730859, 9.503684, 22.741919], [4.317913, 0.183334, 15.83083], [4.331956, 0.180299, 18.252396], [0.288676, 9.500297, 14.604497], [-1.716952, 8.335927, 19.048339], [-1.717458, 8.336995, 21.471727], [0.306452, 9.501476, 22.728078], [8.380116, 0.186677, 15.82642], [8.381212, 0.180876, 18.249529], [4.333463, 9.516625, 14.543711], [2.331904, 8.338131, 19.048028], [2.331614, 8.337895, 21.471704], [4.347084, 9.498089, 22.744412]]}}, "run_times": ["HSE06 bands of a free sheet in our DFT code, on 12×12 k-points (3 atoms): 80 s on 16 vCPUs (Intel Xeon).", "HSE06 bands of a free sheet with spin–orbit coupling in our DFT code, on 12×12 k-points (3 atoms): 552 s on 16 vCPUs (Intel Xeon).", "r²SCAN bands of a free sheet with spin–orbit coupling in our DFT code, on 24×24 k-points (3 atoms): 36 s on 16 vCPUs (Intel Xeon).", "relaxation in r²SCAN+rVV10, in our DFT code (75 atoms): 69 s on 16 vCPUs (AMD EPYC).", "single point in r²SCAN+rVV10, in our DFT code, 2 runs (54 to 75 atoms): 26 to 41 s each on 16 vCPUs (AMD EPYC).", "single point in r²SCAN+rVV10, in our DFT code (21 atoms): 18 s on 8 vCPUs (AMD EPYC)."]}